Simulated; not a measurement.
{"formula": "Y2FeGaC", "space_group": "P4/mmm", "property": "Bader charges", "method": {"name": "r²SCAN, with Bader's analysis of the density", "program": "our DFT code", "known_error": "In our tests on over 100 crystals, our DFT code's and VASP's mean charges of an element differed by 0.01 e in the median, and by about 0.3 e at most, in perchlorates, where our DFT code's match a calculation with all the electrons."}, "notes": ["A Bader charge is not an oxidation state: in a salt it's usually smaller, and in an alloy it also counts how the atoms share the space.", "Our own script averages the atoms' charges, and gives any maximum of the density on a bond between two like atoms of a non-metal or metalloid to those atoms.", "Electrons between the atoms, as in an electride, count as an atom's unless the density has a maximum there.", "The remaining notes are on the crystal's structure and ground state.", "r²SCAN puts the magnetic metals Cr, Fe and Co too low in energy beside many of their compounds, so one that has been made can seem unstable, most of all where that element is among its competing phases.", "r²SCAN can give a metal moments that are too large, or that the real one lacks, and can choose the wrong order."], "values": {"mean_charges_e": {"Y": 1.67, "Fe": 0.06, "Ga": -1.52, "C": -1.88}, "mean_basin_volumes_Å3": {"Y": 15.7, "Fe": 17.1, "Ga": 30.1, "C": 14.7}}, "structure": {"cell": {"a": 4.98, "c": 3.756}, "sites": [["Y", "2e", 0, 0.5, 0.5], ["Fe", "1a", 0, 0, 0], ["Ga", "1c", 0.5, 0.5, 0], ["C", "1b", 0, 0, 0.5]], "relaxed_in": "r²SCAN", "starting_structure": "a calculated one from the Alexandria database"}, "ground_state": {"method": "r²SCAN", "program": "our DFT code", "energy_above_hull_meV_per_atom": 30, "magnetic_order": "antiferromagnetic"}, "run_times": {"this_property": ["Our DFT code, r²SCAN single point with Bader charges (10 atoms, 512 k-points, spin-polarised): 37 s on 16 vCPUs (AMD EPYC)."]}}